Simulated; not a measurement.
{"subject": "Diffusion of F as an interstitial, or on a site beside an interstitial N atom, along the Σ5 (210)[001] symmetric tilt boundary of TiN (rock salt)", "series": ["Interstitials diffusing along the Σ5 (210)[001] symmetric tilt boundary of TiN (rock salt), in which the moving element changes", "Diffusion of F as an interstitial, or on a site beside an interstitial N atom, along grain boundaries of TiN (rock salt), in which the boundary changes"], "method": "Plane-wave PAW r²SCAN, at a cutoff of 570 eV, with no spin–orbit coupling, zero-point energy, tunnelling or entropy. The periodic cell has 208 sites and one defect, 8.5 Å from its images. Its size is fixed, as are the atoms at its second boundary, 13.3 Å away. The perfect crystal's cell has 128 sites, and meshes that are about as dense. A learned potential proposed the defect's forms and the hops between them, some of several atoms at once, within about 4.5 Å of the boundary. An optimiser of ours then relaxed on r²SCAN's forces the forms that might be lowest, and the forms and saddles of the lowest routes, aiming at 0.03 eV/Å, on 5 k-points and with a Gaussian smearing of 0.25 eV. Those runs had no spin. Hops in which atoms pass from site to site in a ring round the cell were left out. Each relaxed hop was traced from end to end, in steps that move no atom by more than about 1 Å, so a short one may have no points but its ends and its top. No frequencies were calculated. Each energy is a single point on 28 k-points, with a search for lower electronic states, extrapolated from a smearing of 0.15 eV. There the program solves a few k-points and interpolates to the rest, and the search's trials take a coarser mesh. The other methods are such single points on r²SCAN's deciding structures, on 28 k-points, scaled to their own volume of TiN: PBEsol (510 eV, lengths × 0.9931) and RPBE (510 eV, lengths × 1.01). Lengths, charges and moments are r²SCAN's. A route is a chain of hops that carries F on without end, at least partly along the named direction, and its migration barrier is its highest point over that defect's lowest form. A guest and its vacancy or extra atom travel together, within about half the cell's width, so routes on which they part are left out. Of the host's atoms only N was sent from site to site, so forms and routes with antisites weren't sought, though any that turned up count. They could raise or lower the barrier. Each migration barrier counts from the lowest state in its own cell, so where the boundary binds the mover it can have a higher one than the crystal and still carry more.", "known_errors": "In random cases without a gap, a second search, twice as hard and on another potential, changed the easiest direction's value by 0.03 eV on average (2% of the mean value), and by over 0.1 eV in 4 of 32, and the other direction's by 0.02 eV on average (1% of the mean value), and by over 0.1 eV in 3 of 32. In tests, mostly of metals' grain boundaries, a new search in a cell of about twice the area changed the easiest direction's value by 0.15 eV on average (8% of the mean value), and by over 0.1 eV in 7 of 12, and the other direction's by 0.13 eV on average (6% of the mean value), and by over 0.1 eV in 3 of 11. One ordered boundary or interface at 0 K isn't a real one, which is more disordered and has many routes.", "lab_check": "Too few measurements could be compared to pass or fail our migration barriers in conducting compounds. The mean error of r²SCAN was 1.56 eV for 3 loosely measured activation energies of guests in films of TiN (205% of their size, with all of ours too high). Such measurements disagree widely, and a film may have open gaps between its grains.", "clean_boundary": {"method": "r²SCAN", "crystal": "rock salt", "sigma": 5, "disorientation_deg": 36.87, "energy_J_m2": 1.81, "excess_volume_A": 0.96, "work_of_separation_J_m2": 2.73, "roomiest_hole_radius_A": 2.38, "roomiest_hole_radius_in_the_bulk_A": 1.83, "repeat_in_coincidence_cells": 1, "found_by": "A search of 659 trials on interatomic potentials, ranked by the learned PET-MAD, varied the grains' slide, the boundary's number of atoms and its repeat, at the crystal's composition. r²SCAN relaxed the lowest candidates, and this is the lowest of those that ended soundly, or the simplest that ties with it."}, "in_the_perfect_crystal": [{"defect": "F as an interstitial, or on a site beside an interstitial N atom", "searched": {"PET-MAD": {"starts": 48, "forms": 5, "paths": 99}, "r²SCAN": {"forms": 2, "paths": 5, "further_tops_looked_at": 5}}, "forms": [{"form": "A", "F": {"neighbours_A": {"Ti": [1.97, 1.97, 1.97, 1.98], "N": [2.12, 2.12, 2.12, 2.12]}, "next_atom_beyond_those_A": 3.51, "Voronoi_volume_A3": 7.4, "from_the_nearest_N_site_A": 1.83, "Bader_charge_e": -0.77}, "over_the_lowest_form_eV": {"r²SCAN": 0.0}}], "main_hops": [{"hop": 1, "between_forms": ["A", "A"], "atoms_that_move_A": [["F", 2.11]], "F_at_the_top": {"neighbours_A": {"Ti": [1.87, 1.87], "N": [1.95, 2.13]}, "next_atom_beyond_those_A": 2.39, "Voronoi_volume_A3": 8.6, "Bader_charge_e": -0.78}, "top_over_its_two_ends_eV": {"r²SCAN": [1.14, 1.14]}, "top_over_the_lowest_form_eV": {"r²SCAN": 1.14}}], "lowest_route_in_any_direction": {"hops_in_a_repeat": 2, "repeat_A": 3.0, "highest_hop": 1, "migration_barrier_eV": {"r²SCAN": 1.14, "PBEsol": 1.18, "RPBE": 0.94}}}], "at_the_boundary": [{"defect": "F as an interstitial, or on a site beside an interstitial N atom", "searched": {"PET-MAD": {"starts": 131, "forms": 47, "paths": 835}, "r²SCAN": {"forms": 5, "paths": 9, "further_tops_looked_at": 22}}, "forms": [{"form": "A", "F": {"height_A": 0.35, "neighbours_A": {"Ti": [1.94, 2.07]}, "next_atom_beyond_those_A": 2.51, "Voronoi_volume_A3": 14.6, "from_the_nearest_N_site_A": 2.39, "Bader_charge_e": -0.8}, "over_the_lowest_form_eV": {"r²SCAN": 0.0}}, {"form": "B", "F": {"height_A": 0.29, "neighbours_A": {"Ti": [2.05, 2.05]}, "next_atom_beyond_those_A": 2.7, "Voronoi_volume_A3": 14.8, "from_the_nearest_N_site_A": 2.13, "Bader_charge_e": -0.82}, "N_atom_farthest_off_a_site": {"height_A": 0.25, "neighbours_A": {"Ti": [1.86, 1.98, 2.03]}, "next_atom_beyond_those_A": 2.46, "Voronoi_volume_A3": 12.1, "from_the_nearest_N_site_A": 2.23}, "F_to_that_A": 2.75, "host_atoms_well_off_their_sites": 1, "over_the_lowest_form_eV": {"r²SCAN": 3.52}}, {"form": "C", "F": {"height_A": 1.01, "neighbours_A": {"Ti": [2.05, 2.14, 2.18, 2.4, 2.4], "N": [2.51]}, "next_atom_beyond_those_A": 2.72, "Voronoi_volume_A3": 12.4, "from_the_nearest_N_site_A": 0.25, "Bader_charge_e": -0.87}, "N_atom_farthest_off_a_site": {"height_A": 0.2, "neighbours_A": {"Ti": [1.83, 2.11]}, "next_atom_beyond_those_A": 2.33, "Voronoi_volume_A3": 13.0, "from_the_nearest_N_site_A": 2.27}, "F_to_that_A": 2.51, "host_atoms_well_off_their_sites": 1, "over_the_lowest_form_eV": {"r²SCAN": 3.69}}], "main_hops": [{"hop": 1, "between_forms": ["A", "A"], "atoms_that_move_A": [["F", 2.23]], "F_at_the_top": {"height_A": 0.0, "neighbours_A": {"Ti": [2.35, 2.35, 2.59, 2.59], "N": [2.46, 2.46, 2.63, 2.63]}, "next_atom_beyond_those_A": 2.96, "Voronoi_volume_A3": 14.6, "Bader_charge_e": -0.85}, "top_over_its_two_ends_eV": {"r²SCAN": [0.65, 0.65]}, "top_over_the_lowest_form_eV": {"r²SCAN": 0.65}}, {"hop": 2, "between_forms": ["C", "B"], "atoms_that_move_A": [["F", 2.28], ["N", 1.24]], "F_at_the_top": {"height_A": 0.61, "neighbours_A": {"Ti": [2.09, 2.17, 2.37]}, "next_atom_beyond_those_A": 2.64, "Voronoi_volume_A3": 14.6, "Bader_charge_e": -0.89, "moment_muB": 0.04}, "top_over_its_two_ends_eV": {"r²SCAN": [0.31, 0.49]}, "top_over_the_lowest_form_eV": {"r²SCAN": 4.01}}], "lowest_route_along_[001]": {"hops_in_a_repeat": 2, "repeat_A": {"[001]": 4.23, "[1-20]": 0.0}, "highest_hop": 1, "migration_barrier_eV": {"r²SCAN": 0.65, "PBEsol": 0.61, "RPBE": 0.62}}, "lowest_route_along_[1-20]": {"hops_in_a_repeat": 3, "repeat_A": {"[001]": 2.12, "[1-20]": 4.73}, "highest_hop": 2, "migration_barrier_eV": {"r²SCAN": 4.01, "PBEsol": 3.96, "RPBE": 3.57}}}], "result": {"in the perfect crystal": {"migration_barrier_eV": {"r²SCAN": 1.14, "PBEsol": 1.18, "RPBE": 0.94}}, "along [001]": {"migration_barrier_eV": {"r²SCAN": 0.65, "PBEsol": 0.61, "RPBE": 0.62}}, "along [1-20]": {"migration_barrier_eV": {"r²SCAN": 4.01, "PBEsol": 3.96, "RPBE": 3.57}}, "segregation_energy_eV_negative_if_bound": {"r²SCAN": -6.85, "PBEsol": -6.77, "RPBE": -6.45}, "easiest_top_over_the_lowest_state_in_the_perfect_crystal_eV": {"r²SCAN": -6.2, "PBEsol": -6.16, "RPBE": -5.83}, "easiest_direction_less_the_perfect_crystal_eV": {"r²SCAN": -0.49, "PBEsol": -0.57, "RPBE": -0.32}, "agreement": "The methods agree on the sign. In r²SCAN, PBEsol and RPBE the migration barrier is lower along the boundary. They span 0.25 eV, or 44% of the largest.", "with_the_segregation_energy_counted": {"about": "That difference plus the segregation energy is the change in the activation energy of the flux that this defect carries, while it's dilute and in equilibrium with the perfect crystal. A strongly bound one soon fills its sites, and then gains less. Another defect may carry more.", "easiest_direction_less_the_perfect_crystal_eV": {"r²SCAN": -7.34, "PBEsol": -7.34, "RPBE": -6.77}, "agreement": "The methods agree on the sign. In r²SCAN, PBEsol and RPBE that flux has a lower activation energy along the boundary. They span 0.57 eV, or 8% of the largest."}, "log10_rates": {"about": "The common logarithm of (kT/h) exp(−E/kT), per second, with that migration barrier as E. The prefactor is assumed, and entropies and correlation are left out, so it may be off by a few powers of ten. It's for a defect that is already there.", "at_100_C": {"easiest direction": {"r²SCAN": 4.1, "PBEsol": 4.7, "RPBE": 4.5, "spread": 0.6}, "perfect crystal": {"r²SCAN": -2.5, "PBEsol": -3.0, "RPBE": 0.2, "spread": 3.2}}, "at_400_C": {"easiest direction": {"r²SCAN": 8.3, "PBEsol": 8.6, "RPBE": 8.5, "spread": 0.3}, "perfect crystal": {"r²SCAN": 4.6, "PBEsol": 4.3, "RPBE": 6.1, "spread": 1.8}}}}, "structures": {"of": "F as an interstitial, or on a site beside an interstitial N atom, at the boundary, relaxed in r²SCAN", "cell_A": [[8.4644, 0.0, 0.0], [0.0, 9.4634, 0.0], [0.0, 0.0, 26.5286]], "boundary_at_z_A": 13.26, "symbols": "Ti Ti Ti Ti Ti Ti Ti Ti N N N N N N N N N N N N N N N N Ti Ti Ti Ti Ti Ti Ti Ti Ti Ti Ti Ti Ti Ti Ti Ti Ti Ti Ti Ti Ti Ti Ti Ti Ti Ti Ti Ti Ti Ti Ti Ti Ti Ti Ti Ti Ti Ti Ti Ti Ti Ti Ti Ti Ti Ti Ti Ti Ti Ti Ti Ti Ti Ti Ti Ti Ti Ti Ti Ti Ti Ti Ti Ti Ti Ti Ti Ti Ti Ti Ti Ti Ti Ti Ti Ti Ti Ti Ti Ti Ti Ti Ti Ti Ti Ti Ti Ti Ti Ti Ti Ti Ti Ti Ti Ti N N N N N N N N N N N N N N N N N N N N N N N N N N N N N N N N N N N N N N N N N N N N N N N N N N N N N N N N N N N N N N N N N N N N N N N N N N N N N N N N N N N N N N N N F", "lowest_form_A": [[2.12, 4.11, 1.01], [0.0, 4.11, 25.52], [6.35, 4.11, 1.01], [4.23, 4.11, 25.52], [4.23, 8.84, 1.01], [2.12, 8.84, 25.52], [8.46, 8.84, 1.01], [6.35, 8.84, 25.52], [0.0, 4.19, 0.98], [2.12, 2.37, 1.88], [0.0, 2.37, 24.65], [2.12, 4.19, 25.55], [4.23, 4.19, 0.98], [6.35, 2.37, 1.88], [4.23, 2.37, 24.65], [6.35, 4.19, 25.55], [2.12, 8.93, 0.98], [4.23, 7.1, 1.88], [2.12, 7.1, 24.65], [4.23, 8.93, 25.55], [6.35, 8.93, 0.98], [8.46, 7.1, 1.88], [6.35, 7.1, 24.65], [8.46, 8.93, 25.55], [0.0, 2.42, 2.04], [2.12, 0.57, 2.77], [2.12, 3.35, 3.82], [-0.0, 1.4, 4.74], [-0.0, 4.26, 5.66], [2.12, 2.39, 6.62], [-0.0, 0.51, 7.6], [-0.0, 3.37, 8.51], [2.11, 1.42, 9.43], [2.11, 4.21, 10.48], [-0.0, 2.35, 11.21], [2.12, 0.67, 12.24], [-0.0, 0.6, 14.27], [2.13, 2.28, 15.31], [-0.0, 4.14, 16.03], [-0.0, 1.36, 17.08], [2.11, 3.32, 18.01], [2.12, 0.46, 18.93], [-0.0, 2.35, 19.9], [2.12, 4.23, 20.87], [2.11, 1.37, 21.79], [-0.0, 3.33, 22.71], [-0.0, 0.56, 23.76], [2.12, 2.42, 24.49], [4.23, 2.42, 2.04], [6.35, 0.57, 2.77], [6.35, 3.35, 3.82], [4.23, 1.4, 4.74], [4.23, 4.26, 5.66], [6.35, 2.39, 6.62], [4.23, 0.51, 7.59], [4.23, 3.38, 8.51], [6.35, 1.42, 9.43], [6.35, 4.21, 10.48], [4.23, 2.37, 11.2], [6.34, 0.67, 12.24], [4.23, 0.52, 14.26], [6.33, 2.28, 15.31], [4.23, 4.13, 16.03], [4.23, 1.36, 17.1], [6.35, 3.32, 18.01], [6.35, 0.46, 18.93], [4.23, 2.34, 19.9], [6.35, 4.23, 20.87], [6.35, 1.37, 21.79], [4.23, 3.33, 22.71], [4.23, 0.56, 23.76], [6.35, 2.42, 24.49], [2.12, 7.16, 2.04], [4.23, 5.3, 2.77], [4.23, 8.09, 3.82], [2.11, 6.13, 4.74], [2.11, 9.0, 5.66], [4.23, 7.12, 6.62], [2.11, 5.24, 7.59], [2.12, 8.11, 8.51], [4.23, 6.15, 9.41], [4.23, 8.94, 10.49], [2.12, 7.07, 11.2], [4.23, 5.39, 12.23], [2.12, 5.33, 14.29], [4.23, 7.04, 15.29], [2.11, 8.88, 16.06], [2.13, 6.08, 17.1], [4.23, 8.04, 18.04], [4.23, 5.19, 18.93], [2.11, 7.08, 19.9], [4.23, 8.96, 20.86], [4.23, 6.11, 21.79], [2.12, 8.06, 22.71], [2.12, 5.29, 23.76], [4.23, 7.15, 24.49], [6.35, 7.16, 2.04], [8.46, 5.3, 2.77], [8.46, 8.08, 3.82], [6.35, 6.13, 4.74], [6.35, 8.99, 5.66], [8.46, 7.12, 6.62], [6.35, 5.24, 7.59], [6.35, 8.11, 8.51], [8.46, 6.15, 9.44], [8.46, 8.94, 10.49], [6.34, 7.07, 11.2], [8.46, 5.39, 12.25], [6.34, 5.33, 14.29], [8.46, 7.01, 15.33], [6.35, 8.88, 16.06], [6.33, 6.08, 17.1], [8.46, 8.05, 18.02], [8.46, 5.19, 18.93], [6.35, 7.08, 19.9], [8.46, 8.96, 20.87], [8.46, 6.1, 21.79], [6.35, 8.06, 22.71], [6.35, 5.29, 23.76], [8.46, 7.15, 24.49], [0.0, 0.48, 2.8], [-0.0, 3.34, 3.78], [2.12, 1.44, 4.72], [2.12, 4.28, 5.71], [-0.0, 2.39, 6.63], [2.11, 0.5, 7.54], [2.11, 3.34, 8.52], [-0.0, 1.44, 9.47], [-0.0, 4.3, 10.45], [2.11, 2.4, 11.37], [-0.0, 0.58, 12.28], [2.11, 0.5, 14.24], [-0.0, 2.33, 15.15], [2.12, 4.23, 16.08], [2.12, 1.38, 17.05], [-0.0, 3.28, 18.0], [-0.0, 0.45, 18.99], [2.12, 2.35, 19.9], [-0.0, 4.24, 20.82], [-0.0, 1.41, 21.8], [2.12, 3.31, 22.75], [2.12, 0.47, 23.72], [4.23, 0.48, 2.8], [4.23, 3.33, 3.78], [6.35, 1.44, 4.72], [6.35, 4.28, 5.71], [4.23, 2.39, 6.62], [6.35, 0.5, 7.54], [6.35, 3.34, 8.52], [4.23, 1.44, 9.46], [4.23, 4.31, 10.44], [6.35, 2.4, 11.37], [4.23, 0.66, 12.24], [6.35, 0.5, 14.24], [4.23, 2.31, 15.14], [6.34, 4.23, 16.08], [6.35, 1.38, 17.05], [4.23, 3.28, 18.0], [4.23, 0.45, 18.99], [6.35, 2.35, 19.9], [4.23, 4.24, 20.82], [4.23, 1.41, 21.81], [6.35, 3.31, 22.75], [6.35, 0.47, 23.72], [2.12, 5.21, 2.8], [2.12, 8.07, 3.78], [4.23, 6.17, 4.72], [4.23, 9.01, 5.71], [2.11, 7.12, 6.62], [4.23, 5.22, 7.52], [4.23, 8.07, 8.52], [2.11, 6.17, 9.46], [2.12, 9.03, 10.46], [4.23, 7.09, 11.28], [2.12, 5.32, 12.28], [4.23, 5.23, 14.25], [2.1, 7.04, 15.19], [4.23, 8.97, 16.12], [4.23, 6.1, 17.08], [2.12, 8.01, 18.0], [2.11, 5.18, 18.99], [4.23, 7.07, 19.91], [2.12, 8.98, 20.82], [2.12, 6.14, 21.8], [4.23, 8.05, 22.75], [4.23, 5.2, 23.72], [6.35, 5.21, 2.8], [6.35, 8.07, 3.78], [8.46, 6.17, 4.72], [8.46, 9.01, 5.71], [6.35, 7.12, 6.62], [8.46, 5.23, 7.54], [8.46, 8.07, 8.53], [6.35, 6.17, 9.46], [6.34, 9.03, 10.46], [8.46, 7.12, 11.37], [6.34, 5.32, 12.28], [8.46, 5.25, 14.24], [6.36, 7.04, 15.19], [8.46, 8.96, 16.07], [8.46, 6.11, 17.06], [6.35, 8.01, 18.0], [6.35, 5.18, 18.99], [8.46, 7.08, 19.9], [6.35, 8.98, 20.82], [6.35, 6.14, 21.8], [8.46, 8.05, 22.75], [8.46, 5.2, 23.72], [4.23, 8.02, 13.62]], "top_of_the_easiest_route_A": [[2.12, 4.11, 1.01], [0.0, 4.11, 25.52], [6.35, 4.11, 1.01], [4.23, 4.11, 25.52], [4.23, 8.84, 1.01], [2.12, 8.84, 25.52], [8.46, 8.84, 1.01], [6.35, 8.84, 25.52], [0.0, 4.19, 0.98], [2.12, 2.37, 1.88], [0.0, 2.37, 24.65], [2.12, 4.19, 25.55], [4.23, 4.19, 0.98], [6.35, 2.37, 1.88], [4.23, 2.37, 24.65], [6.35, 4.19, 25.55], [2.12, 8.93, 0.98], [4.23, 7.1, 1.88], [2.12, 7.1, 24.65], [4.23, 8.93, 25.55], [6.35, 8.93, 0.98], [8.46, 7.1, 1.88], [6.35, 7.1, 24.65], [8.46, 8.93, 25.55], [0.0, 2.42, 2.04], [2.12, 0.56, 2.77], [2.12, 3.34, 3.82], [0.01, 1.39, 4.74], [0.02, 4.25, 5.66], [2.13, 2.36, 6.63], [0.02, 0.48, 7.6], [0.02, 3.34, 8.52], [2.14, 1.39, 9.44], [2.13, 4.17, 10.5], [0.03, 2.31, 11.22], [2.15, 0.6, 12.26], [-0.01, 0.64, 14.28], [2.09, 2.33, 15.32], [-0.04, 4.17, 16.05], [-0.03, 1.39, 17.09], [2.09, 3.35, 18.01], [2.09, 0.49, 18.94], [-0.02, 2.36, 19.9], [2.1, 4.25, 20.86], [2.1, 1.39, 21.79], [-0.01, 3.34, 22.71], [-0.01, 0.57, 23.76], [2.11, 2.42, 24.49], [4.24, 2.42, 2.04], [6.35, 0.57, 2.77], [6.36, 3.34, 3.82], [4.24, 1.38, 4.74], [4.25, 4.25, 5.66], [6.37, 2.36, 6.63], [4.25, 0.49, 7.59], [4.25, 3.35, 8.52], [6.38, 1.39, 9.44], [6.38, 4.17, 10.48], [4.25, 2.33, 11.21], [6.36, 0.64, 12.25], [4.19, 0.6, 14.26], [6.31, 2.31, 15.31], [4.21, 4.17, 16.03], [4.2, 1.39, 17.09], [6.32, 3.34, 18.01], [6.32, 0.48, 18.93], [4.21, 2.36, 19.9], [6.33, 4.25, 20.87], [6.33, 1.39, 21.78], [4.22, 3.34, 22.71], [4.23, 0.56, 23.76], [6.34, 2.42, 24.48], [2.12, 7.15, 2.04], [4.24, 5.3, 2.77], [4.24, 8.07, 3.82], [2.13, 6.12, 4.74], [2.13, 8.98, 5.67], [4.25, 7.1, 6.62], [2.14, 5.22, 7.6], [2.14, 8.07, 8.53], [4.26, 6.1, 9.41], [4.28, 8.9, 10.48], [2.2, 7.07, 11.29], [4.25, 5.34, 12.23], [2.09, 5.34, 14.3], [4.14, 7.07, 15.24], [2.07, 8.91, 16.05], [2.09, 6.1, 17.11], [4.2, 8.07, 18.0], [4.21, 5.22, 18.93], [2.09, 7.1, 19.9], [4.22, 8.98, 20.86], [4.22, 6.12, 21.79], [2.11, 8.08, 22.71], [2.11, 5.3, 23.76], [4.23, 7.15, 24.48], [6.35, 7.15, 2.04], [8.47, 5.3, 2.77], [8.47, 8.07, 3.82], [6.36, 6.12, 4.74], [6.37, 8.98, 5.66], [8.48, 7.1, 6.63], [6.38, 5.22, 7.59], [6.38, 8.07, 8.51], [8.52, 6.12, 9.45], [8.5, 8.9, 10.5], [6.38, 7.03, 11.2], [8.48, 5.36, 12.25], [6.33, 5.36, 14.28], [8.43, 7.04, 15.33], [6.31, 8.9, 16.02], [6.29, 6.12, 17.08], [8.43, 8.08, 18.02], [8.43, 5.22, 18.94], [6.33, 7.1, 19.9], [8.44, 8.98, 20.87], [8.45, 6.12, 21.78], [6.34, 8.07, 22.71], [6.34, 5.3, 23.76], [8.46, 7.15, 24.48], [0.01, 0.47, 2.81], [0.01, 3.32, 3.78], [2.13, 1.42, 4.73], [2.13, 4.26, 5.72], [0.02, 2.37, 6.63], [2.14, 0.47, 7.55], [2.14, 3.31, 8.53], [0.03, 1.4, 9.48], [0.03, 4.26, 10.46], [2.14, 2.35, 11.39], [0.02, 0.53, 12.29], [2.08, 0.61, 14.28], [-0.03, 2.37, 15.16], [2.09, 4.27, 16.09], [2.09, 1.41, 17.06], [-0.03, 3.31, 18.0], [-0.03, 0.47, 18.99], [2.1, 2.37, 19.9], [-0.02, 4.26, 20.82], [-0.01, 1.42, 21.8], [2.11, 3.32, 22.75], [2.11, 0.47, 23.72], [4.24, 0.47, 2.8], [4.24, 3.32, 3.78], [6.36, 1.42, 4.73], [6.37, 4.26, 5.71], [4.25, 2.36, 6.63], [6.37, 0.47, 7.54], [6.37, 3.31, 8.53], [4.26, 1.41, 9.47], [4.26, 4.26, 10.44], [6.38, 2.37, 11.37], [4.26, 0.6, 12.25], [6.33, 0.54, 14.24], [4.21, 2.35, 15.14], [6.32, 4.26, 16.07], [6.32, 1.41, 17.05], [4.21, 3.31, 18.0], [4.21, 0.47, 18.98], [6.33, 2.37, 19.9], [4.22, 4.26, 20.81], [4.22, 1.42, 21.8], [6.34, 3.32, 22.74], [6.34, 0.47, 23.72], [2.12, 5.2, 2.81], [2.12, 8.06, 3.79], [4.24, 6.16, 4.72], [4.25, 8.99, 5.72], [2.14, 7.1, 6.63], [4.26, 5.2, 7.53], [4.26, 8.04, 8.53], [2.15, 6.14, 9.5], [2.16, 8.99, 10.47], [4.31, 7.04, 11.26], [2.13, 5.26, 12.28], [4.21, 5.26, 14.24], [2.03, 7.04, 15.27], [4.19, 8.99, 16.06], [4.2, 6.14, 17.03], [2.08, 8.04, 18.0], [2.09, 5.2, 19.0], [4.21, 7.1, 19.89], [2.1, 8.99, 20.81], [2.1, 6.16, 21.8], [4.22, 8.06, 22.74], [4.23, 5.2, 23.72], [6.35, 5.2, 2.81], [6.36, 8.06, 3.78], [8.48, 6.16, 4.73], [8.48, 8.99, 5.72], [6.37, 7.1, 6.63], [8.49, 5.2, 7.55], [8.5, 8.04, 8.54], [6.38, 6.14, 9.46], [6.38, 8.99, 10.46], [8.5, 7.09, 11.39], [6.36, 5.28, 12.28], [8.44, 5.28, 14.25], [6.3, 7.09, 15.14], [8.43, 8.99, 16.07], [8.42, 6.14, 17.07], [6.31, 8.04, 17.99], [6.32, 5.2, 18.98], [8.44, 7.1, 19.9], [6.33, 8.99, 20.81], [6.33, 6.16, 21.8], [8.45, 8.06, 22.74], [8.46, 5.2, 23.72], [3.17, 7.9, 13.26]]}, "run_times": ["search for forms and paths on the learned potential PET-MAD (209 atoms): 5,174 s on 16 vCPUs (Intel Xeon).", "r²SCAN relaxations of forms, paths and saddles in the DFT code, 13 runs (209 atoms): 18 to 237 s each on one H100.", "force constants on the learned potential PET-MAD, from which DFT's optimiser starts, 9 runs (209 atoms): 49 to 200 s each on 8 vCPUs (AMD EPYC, Intel Xeon).", "search for forms and paths on the learned potential PET-MAD, 23 runs (129 to 209 atoms): 3 to 3,453 s each on 8 vCPUs (AMD EPYC, Intel Xeon).", "r²SCAN single point, with a search for lower electronic states, in the DFT code, 9 runs (128 to 209 atoms): 30 to 114 s each on one H100.", "PBEsol stresses of the perfect crystal, for its lattice, in the DFT code (2 atoms): 5 s on 16 vCPUs (AMD EPYC).", "PBEsol single point, with a search for lower electronic states, in the DFT code, 6 runs (129 to 209 atoms): 21 to 45 s each on one H100.", "RPBE stresses of the perfect crystal, for its lattice, in the DFT code (2 atoms): 5 s on 16 vCPUs (AMD EPYC).", "RPBE single point, with a search for lower electronic states, in the DFT code, 6 runs (129 to 209 atoms): 20 to 74 s each on one H100.", "r²SCAN relaxations of forms, paths and saddles in the DFT code, 11 runs (129 atoms): 244 to 1,804 s each on 8 vCPUs (AMD EPYC 9755).", "PBEsol single point, with a search for lower electronic states, in the DFT code (128 atoms): 163 s on 16 vCPUs (AMD EPYC).", "RPBE single point, with a search for lower electronic states, in the DFT code (128 atoms): 169 s on 16 vCPUs (AMD EPYC)."]}